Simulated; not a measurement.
{"formula": "LaPt2GaSi", "space_group": "P4/nmm", "property": "plasma frequency and Fermi velocity", "method": {"name": "r²SCAN", "program": "The DFT code and BoltzTraP2 26.3.1", "known_error": "In our tests on 28 metals, its plasma frequencies missed the measured ones by 13% in the median and were mostly too high, most of all in the magnets Fe and FeSn, at 1.7 and 2.6 times the measured."}, "notes": ["BoltzTraP2 interpolated the bands from 276 irreducible k-points. The sums over the Fermi surface are at 300 K, without spin–orbit coupling. The plasma frequency is Drude's, unscreened. All electrons are taken to have one mean free path λ, which isn't calculated. Correlations that make electrons heavier are left out."], "values": {"plasma_frequency_eV": 4.67, "rms_fermi_velocity_1e5_m_per_s": 5.54, "resistivity_times_mean_free_path_1e-16_ohm_m2": 13.0, "lowest_plasma_frequency_eV": 2.75, "highest_plasma_frequency_eV": 5.38, "resistivity_times_mean_free_path_along_best_axis_1e-16_ohm_m2": 9.84, "resistivity_times_mean_free_path_along_worst_axis_1e-16_ohm_m2": 37.4}, "structure": {"origin_choice": 2, "cell": {"a": 4.305, "c": 10.169}, "sites": [["La", "2c", 0.25, 0.25, 0.252], ["Pt", "2a", 0.75, 0.25, 0], ["Pt", "2c", 0.25, 0.25, 0.641], ["Ga", "2b", 0.75, 0.25, 0.5], ["Si", "2c", 0.25, 0.25, 0.876]], "relaxed_in": "r²SCAN", "starting_structure": "a calculated one from the Open Quantum Materials Database"}, "ground_state": {"method": "r²SCAN", "program": "dft", "energy_above_hull_meV_per_atom": 0, "magnetic_order": "none"}, "notes_on_the_results": {"notes": ["The plasma frequency is 5.38 eV in the ab plane and 2.75 along c, with a root mean square of 4.67. On their own k-mesh, these sums have 0.51 states per eV and atom at the Fermi level.", "The resistivity times λ is 9.84 × 10⁻¹⁶ Ω m² in the ab plane and 37.4 along c, with a harmonic mean of 13.0."]}, "run_times": {"this_property": ["r²SCAN single point with band energies (10 atoms, 256 k-points, bands at 50 k-points): 16 s on 4 vCPUs (AMD EPYC).", "r²SCAN single point with band energies, 4 runs (10 atoms, 256 k-points): from 9 s (bands at 126 k-points) to 18 s (bands at 320 k-points) on 16 vCPUs (AMD EPYC), summing to 54 s.", "BoltzTraP2, band interpolation and Boltzmann transport, 3 runs (10 atoms, 8 bands): from 5 s (50 irreducible k-points) to 7 s (276 irreducible k-points) on 4 vCPUs (AMD EPYC), summing to 17 s.", "Together these used 17 vCPU-minutes."]}}